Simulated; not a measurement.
{"formula": "CaLaGa4", "space_group": "Immm", "property": "plasma frequency and Fermi velocity", "method": {"name": "r²SCAN", "program": "The DFT code and BoltzTraP2 26.3.1", "known_error": "In our tests on 28 metals, its plasma frequencies missed the measured ones by 13% in the median and were mostly too high, most of all in the magnets Fe and FeSn, at 1.7 and 2.6 times the measured."}, "notes": ["BoltzTraP2 interpolated the bands from 268 irreducible k-points. The sums over the Fermi surface are at 300 K, without spin–orbit coupling. The plasma frequency is Drude's, unscreened. All electrons are taken to have one mean free path λ, which isn't calculated. Correlations that make electrons heavier are left out."], "values": {"plasma_frequency_eV": 2.51, "rms_fermi_velocity_1e5_m_per_s": 3.68, "resistivity_times_mean_free_path_1e-16_ohm_m2": 31.6, "lowest_plasma_frequency_eV": 1.85, "highest_plasma_frequency_eV": 3.1, "resistivity_times_mean_free_path_along_best_axis_1e-16_ohm_m2": 21.5, "resistivity_times_mean_free_path_along_worst_axis_1e-16_ohm_m2": 57.9}, "structure": {"cell": {"a": 4.284, "b": 7.334, "c": 8.991}, "sites": [["Ca", "2a", 0, 0, 0], ["La", "2c", 0.5, 0.5, 0], ["Ga", "8l", 0, 0.3314, 0.2417]], "relaxed_in": "r²SCAN", "starting_structure": "a calculated one from the Alexandria database"}, "ground_state": {"method": "r²SCAN", "program": "dft", "energy_above_hull_meV_per_atom": 17, "magnetic_order": "none"}, "notes_on_the_results": {"notes": ["The plasma frequency is 3.10 eV along a, 2.44 along b and 1.85 along c, with a root mean square of 2.51. On their own k-mesh, these sums have 0.42 states per eV and atom at the Fermi level.", "The resistivity times λ is 21.5 × 10⁻¹⁶ Ω m² along a, 32.0 along b and 57.9 along c, with a harmonic mean of 31.6."]}, "run_times": {"this_property": ["r²SCAN single point with band energies (6 atoms, 360 k-points, bands at 98 k-points): 18 s on 4 vCPUs (AMD EPYC).", "r²SCAN single point with band energies, 2 runs (6 atoms, 360 k-points): 11 s (bands at 268 k-points) and 12 s (bands at 320 k-points) on 16 vCPUs (AMD EPYC).", "BoltzTraP2, band interpolation and Boltzmann transport, 2 runs (6 atoms, 4 bands): 3 s (98 irreducible k-points) and 4 s (268 irreducible k-points) on 4 vCPUs (AMD EPYC).", "Together these used 7.8 vCPU-minutes."]}}